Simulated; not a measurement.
{"formula": "Y2IrSe", "space_group": "R-3m", "property": "Bader charges", "method": {"name": "r²SCAN, with Bader's analysis of the density", "program": "our DFT code", "known_error": "In our tests on over 100 crystals, our DFT code's and VASP's mean charges of an element differed by 0.01 e in the median, and by about 0.3 e at most, in perchlorates, where our DFT code's match a calculation with all the electrons."}, "notes": ["A Bader charge is not an oxidation state: in a salt it's usually smaller, and in an alloy it also counts how the atoms share the space.", "Our own script averages the atoms' charges, and gives any maximum of the density on a bond between two like atoms of a non-metal or metalloid to those atoms.", "Electrons between the atoms, as in an electride, count as an atom's unless the density has a maximum there.", "The values leave out spin–orbit coupling."], "values": {"mean_charges_e": {"Y": 1.77, "Ir": -2.09, "Se": -1.44}, "mean_basin_volumes_Å3": {"Y": 15.4, "Ir": 32.9, "Se": 32.6}}, "structure": {"cell": {"a": 3.994, "c": 20.897}, "sites": [["Y", "6c", 0, 0, 0.2582], ["Ir", "3a", 0, 0, 0], ["Se", "3b", 0, 0, 0.5]], "relaxed_in": "r²SCAN", "starting_structure": "a calculated one from the Alexandria database"}, "ground_state": {"method": "r²SCAN", "program": "our DFT code", "energy_above_hull_meV_per_atom": 85, "magnetic_order": "none"}, "run_times": {"this_property": ["Our DFT code, r²SCAN single point with Bader charges (4 atoms, 2,704 k-points): 21 s on 4 vCPUs (AMD EPYC)."]}}